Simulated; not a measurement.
{"formula": "Ca2NF", "space_group": "Fd-3m", "property": "point defect", "of": {"defect": "Li on Ca's site"}, "method": {"name": "HSE06 supercell at one k-point, with the atoms held where r²SCAN left them after a search in PBEsol, and corrected for its size", "program": "VASP 6.6.1, with our DFT code for the band gap and the permittivities, and pydefect 0.10.1 for the correction", "known_error": "Only two deep acceptors' levels were checked, which were 0.06 and 0.13 eV deeper than measured; it binds localised holes less deeply than our study in r²SCAN, by up to 2 eV in the widest gaps."}, "notes": ["Charges from +1 to −1 were calculated, in a supercell of 64 atoms whose images lie 9.9 Å apart. There, at one mean-value k-point, away from Γ, VASP relaxed eight defect structures with PBEsol, and then, with r²SCAN, the best at each charge that the defect held. A relaxation stops, often at its first step in the second functional, once it is predicted to gain under 4 meV more in the first or 8 meV in the second, and that gain is counted. One that runs out of steps may have up to 50 meV left. The size correction (after Kumagai and Oba) uses a static permittivity of 17.0.", "Only the nearest neighbours are listed, so longer bonds may be left out.", "The remaining notes are on the crystal's structure and ground state.", "The gap in r²SCAN is typically 20 to 30% too narrow, by our tests."], "caution": "Some of these results are doubtful; see the notes after them.", "structure": {"origin_choice": 2, "cell": {"a": 9.93}, "sites": [["Ca", "32e", 0.2396, 0.2396, 0.2396], ["N", "16c", 0, 0, 0], ["F", "16d", 0.5, 0.5, 0.5]], "relaxed_in": "r²SCAN", "starting_structure": "a calculated one from the Open Quantum Materials Database"}, "values": {"host_band_gap_eV": 3.0, "stable_charges": [0, -1], "further_charges_may_be_stable": true, "transition_levels": [{"charges": "0/-1", "above_valence_band_eV": 0.65, "below_conduction_band_eV": 2.34}]}, "ground_state": {"method": "r²SCAN", "program": "our DFT code", "energy_above_hull_meV_per_atom": 0, "magnetic_order": "none"}, "notes_on_the_results": {"notes": ["VASP then ran HSE06 on two of the defect's structures and on the perfect cell, with the atoms held. Those are the states that were stable in r²SCAN or might become so, and the hybrid hasn't tested any other charge. The valence-band top is the perfect cell's highest level, moved by r²SCAN's step from its k-point to the true top, and the gap of 3.0 eV is HSE06's by our DFT code.", "As the Fermi level rises through the gap, the defect's charge goes from 0 to −1. (0/−1) lies 0.65 eV above the valence-band top and 2.34 eV below the conduction-band bottom. No positive state was found to be stable in the gap (but no starting structure put a second hole into the first one's distortion).", "Counting from the valence-band top, the study from r²SCAN's energies, in the same gap, has (0/−1) at 0.89 eV. That study's energy at a charge of 0 isn't plain r²SCAN's, whose self-interaction tends to spread a carrier. The trapped hole's energy is taken from its orbital, as calculated in the same structure without that carrier.", "At a charge of −1, it has 3 N at 2.18 Å, where Ca had 3 N at 2.38 Å and 3 F at 2.59 Å (of which 3 F are now 3.14 Å away), and lies 0.5 Å off the site. At a charge of 0, with one unpaired electron and 81% of the atoms' spin on two N, it has 3 N at 2.06 to 2.24 Å, where Ca had 3 N at 2.38 Å and 3 F at 2.59 Å (of which 3 F are now 3.05 to 3.21 Å away), and lies 0.5 Å off the site.", "With self-interaction taken out, the study in r²SCAN traps a hole 0.89 eV from the valence-band top, at a charge of 0. Methods can differ by half an eV or more on such a carrier, even on one structure.", "HSE06 often makes so wide a gap too narrow, by a few tenths of an eV or, in the widest, by over 2 eV, so levels may lie further from one edge or both than is given, and one just inside the true gap may be missed.", "Another form of this crystal is 4 meV per atom lower, so this one may be unstable to a distortion that this supercell can't hold."]}, "run_times": {"this_property": ["Our DFT code, r²SCAN single point (16 atoms, 4×4×4 k-mesh): 9 s on 4 vCPUs (AMD EPYC).", "Our DFT code, HSE06 single point (16 atoms, 4×4×4 k-mesh): 20 s on 16 vCPUs (AMD EPYC).", "Our DFT code, r²SCAN single point with band energies (16 atoms, 4×4×4 k-mesh, bands at 4 k-points): 9 s on 4 vCPUs (AMD EPYC).", "Our DFT code, r²SCAN DFPT Γ-point phonons, permittivity and Born charges with their ground state (16 atoms, 4×4×4 k-mesh, further k-points of its own for the field's response): 19 s on 16 vCPUs (AMD EPYC).", "pydefect, finite-size charge corrections, 12 runs: 2 to 3 s each on 4 vCPUs, summing to 28 s.", "Its runs, timed or not, include those on the perfect crystal, and the semilocal search for the defect's structures."]}}